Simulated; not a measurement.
{"material": "amorphous Si₇₃Y₁₁Al₁₀Mg₆ oxynitride with 20% N", "nominal_atomic_percent": {"Al": 3.75, "Mg": 2.25, "N": 12.5, "O": 50.02, "Si": 27.36, "Y": 4.12}, "how_its_cells_were_made": "The learned potential PET-MAD-S 1.6 cooled 6 melts of about 100 atoms (starting temperature 3700 to 4200 K) at 82 to 92 K/ps, with its pressure corrected to DFT's, to 45% of their starting temperature, and then to 300 K in a few ps. VASP, in r²SCAN+rVV10 without spin, then relaxed each glass's atoms and volume at 0 K. Springs kept the hot anions from pairing. So fast a quench leaves more disorder than a real glass has, and the composition may really crystallise or unmix.", "cell": "Number 5 of 6. One cell's values scatter about the glass's.", "atoms_in_the_cell": {"Al": 4, "Mg": 2, "N": 12, "O": 50, "Si": 27, "Y": 4}, "structure": {"method": "A learned potential's quench, last relaxed in r²SCAN+rVV10 by our DFT code.", "cubic_cell_side_angstrom": 10.743, "positions_angstrom": {"Al": [[6.65, 3.23, 8.57], [5.59, 0.68, 1.06], [3.4, 7.69, 8.85], [9.9, 9.89, 10.26]], "Mg": [[8.54, 2.26, 3.51], [1.46, 7.32, 5.06]], "N": [[5.52, 5.06, 2.25], [5.64, 3.51, 4.53], [8.6, 0.24, 9.51], [1.56, 7.13, 9.01], [4.78, 2.0, 2.27], [3.97, 6.02, 8.36], [8.5, 3.76, 4.83], [8.3, 3.2, 9.86], [5.05, 7.86, 1.98], [2.18, 6.49, 3.23], [3.99, 10.54, 1.25], [8.52, 7.66, 5.62]], "O": [[6.94, 1.65, 7.88], [4.1, 0.63, 7.91], [0.21, 9.49, 8.93], [6.42, 9.92, 8.34], [9.69, 5.36, 6.66], [2.45, 0.58, 3.44], [1.01, 9.19, 4.44], [2.07, 2.13, 7.55], [1.66, 4.72, 7.24], [9.43, 7.39, 8.38], [6.39, 1.61, 10.58], [7.9, 8.11, 2.46], [10.6, 7.82, 2.32], [4.08, 4.15, 6.56], [0.34, 5.2, 4.52], [4.03, 8.78, 7.62], [1.14, 6.23, 0.73], [8.58, 10.52, 6.75], [3.73, 1.83, 5.51], [4.02, 5.89, 0.26], [7.21, 3.08, 2.37], [6.17, 9.85, 3.51], [6.56, 6.51, 0.13], [10.74, 2.9, 0.21], [10.6, 1.92, 2.58], [2.2, 1.89, 1.25], [9.02, 5.93, 1.43], [6.56, 5.77, 5.21], [2.38, 4.5, 9.84], [9.09, 8.34, 0.12], [6.61, 9.89, 0.95], [1.18, 4.07, 2.3], [5.29, 3.94, 9.56], [2.23, 10.67, 6.07], [10.5, 5.11, 9.64], [10.61, 10.41, 1.03], [3.0, 4.13, 4.2], [5.72, 7.94, 5.15], [8.58, 1.29, 1.22], [0.24, 7.79, 6.66], [9.11, 0.18, 3.45], [2.32, 8.49, 1.46], [3.05, 6.47, 5.83], [6.88, 4.09, 7.08], [3.67, 9.2, 4.38], [5.45, 10.38, 6.01], [4.18, 8.45, 10.23], [6.77, 7.19, 7.58], [0.2, 3.07, 5.84], [10.54, 2.92, 8.32]], "Si": [[2.31, 10.14, 4.53], [5.66, 3.38, 2.78], [9.49, 6.95, 6.77], [9.79, 0.58, 2.03], [4.97, 10.06, 7.55], [6.98, 4.18, 5.49], [0.96, 3.25, 7.27], [5.28, 6.32, 1.14], [3.16, 5.41, 7.04], [1.38, 7.27, 1.93], [0.29, 8.01, 8.39], [3.82, 8.9, 1.01], [9.95, 4.32, 5.41], [1.66, 4.92, 3.56], [3.04, 1.13, 6.8], [7.74, 0.29, 8.01], [6.49, 8.89, 2.2], [7.99, 1.54, 10.45], [3.32, 1.08, 2.12], [1.26, 5.72, 9.95], [9.18, 7.51, 1.56], [6.94, 7.16, 6.0], [4.0, 4.94, 9.66], [4.1, 3.34, 5.19], [0.86, 2.71, 1.54], [9.99, 3.56, 9.67], [5.23, 9.44, 4.75]], "Y": [[4.48, 6.31, 4.03], [7.55, 4.61, 0.86], [7.22, 8.07, 9.46], [9.58, 9.59, 5.14]]}}, "density": {"method": "The volume that VASP's r²SCAN+rVV10 gave after the learned potential's quench.", "known_error": "It was 4% from the measured density (root mean square) in 45 oxide glasses and dense films.", "g_per_cm3": 3.0}, "thermal_conductivity": {"method": "Calculated by the harmonic theory of Allen and Feldman, in r²SCAN+rVV10 without spin, by our plane-wave PAW DFT code. That relaxed the cell's atoms again at its volume, to 0.003 eV/Å, and found its force constants by perturbation theory, at 500 eV and Γ. They were interpolated to 4×4×4 wavevectors, with the long-ranged forces of the Born charges. A mode's diffusivity sums its couplings to the others by the heat flux, and we gave that sum's delta function a Gaussian's standard deviation of 1.5 meV, which is four spacings of the lower half of the modes. The modes have Bose–Einstein statistics, and the structure is frozen at every temperature. Anharmonicity, the long free paths of sound waves, any electrons' heat and a film's interfaces are left out.", "known_error": "It usually reads low, and it failed its check on films. For about 55 bulk oxide glasses at room temperature, it gave a median 0.8 of the measured value, and 0.65 to 1.1 for eight in ten. About a quarter of those were measured as diffusivities, which we multiplied by our own heat capacities. For 19 oxide and nitride films the median was 0.8 too, but that range was 0.5 to 1.6, and it predicted the changes between one laboratory's films no better than assuming none. In–Zn and In–Ga–Zn oxides read 0.45 to 0.75, and no oxide of Hf or Zr could be checked. Other temperatures are nearly unchecked, and the cold values can be much lower still, as Si₃N₄'s was at 100 K.", "at_300_k_w_per_m_k": 0.983, "along_x_y_and_z_at_300_k_w_per_m_k": [1.02, 0.994, 0.936], "by_temperature_w_per_m_k": {"100 K": 0.447, "150 K": 0.65, "200 K": 0.796, "250 K": 0.903, "300 K": 0.983, "400 K": 1.09, "500 K": 1.16, "600 K": 1.2}}, "dielectric_response": {"method": "Perturbation theory in r²SCAN+rVV10 by our DFT code, on a shifted 2×2×2 mesh, with the ions' part from the harmonic modes at Γ. One soft mode can dominate that part in a cell.", "known_error": "These weren't themselves checked against measurements. In 356 oxide cells both constants were a median 2% above those of a method in VASP, whose static constant erred by about 25% against measured oxides. That one was 1.6 to 1.8 times too high for five of nine films with much La or Zr, and only 0.4 to 0.6 of the four highest measured constants, those of Nb₂O₅, SrTa₂O₆, LaLuO₃ and a bismuth borate.", "electronic_dielectric_constant": 2.86, "static_dielectric_constant": 7.14, "mean_born_charges_e": {"Al": 2.76, "Mg": 2.08, "N": -2.17, "O": -1.81, "Si": 3.22, "Y": 3.6}}, "run_times": ["r²SCAN+rVV10 relaxation, perturbation theory with a field and Allen–Feldman sums in our DFT code (99 atoms): 356 s on 16 vCPUs (AMD EPYC)."]}